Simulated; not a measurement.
{"formula": "La3Au3Bi4", "space_group": "I-43d", "property": "point defect", "of": {"defect": "Gd on La's site"}, "method": {"name": "HSE06 supercell at one k-point, with the atoms held where r²SCAN+rVV10 left them after a search in PBEsol, and corrected for its size, with the 4f electrons of Gd held in the core, as many as Gd³⁺ has", "program": "VASP 6.6.1, with our DFT code for the band gap and the permittivities, and pydefect 0.10.1 for the correction", "known_error": "This sort of defect wasn't checked systematically, but donors' levels deeper than 0.1 eV were 0.3 eV from measured ones on average, and anion vacancies' 0.5 eV; any level at which the 4f shell of Gd gains or loses an electron is missing, and so is any charge that needs one."}, "notes": ["Charges from +2 to −2 were calculated, in a supercell of 60 atoms whose images lie 10.3 Å apart. There, at one mean-value k-point, away from Γ, VASP relaxed 15 defect structures with PBEsol, and then, with r²SCAN+rVV10, the best at each charge that the defect held. A relaxation stops, often at its first step in the second functional, once it is predicted to gain under 4 meV more in the first or 8 meV in the second, and that gain is counted. One that runs out of steps may have up to 50 meV left. The size correction (after Kumagai and Oba) uses a static permittivity of 34.", "An electron that might trap itself beside it wasn't sought. Only the nearest neighbours are listed, so longer bonds may be left out.", "The remaining notes are on the crystal's structure and ground state.", "The ground state's band edges weren't searched for again with spin–orbit coupling, so its gap with that may be too wide. The ground state's two gaps alone don't show whether spin–orbit coupling has inverted the bands.", "Without spin–orbit coupling, the gap in r²SCAN+rVV10 of a compound of Pb, Bi or Po can be far wider than the real one, as it is in PbTe and Bi₂Te₃.", "With spin–orbit coupling a gap in r²SCAN+rVV10 is usually too narrow, unless the bands are inverted, so it needn't be nearer the real one than the gap without."], "caution": "Some of these results are doubtful; see the notes after them.", "structure": {"cell": {"a": 10.334}, "sites": [["La", "12a", 0.375, 0, 0.25], ["Au", "12b", 0.875, 0, 0.25], ["Bi", "16c", 0.0874, 0.0874, 0.0874]], "relaxed_in": "r²SCAN+rVV10", "starting_structure": "a calculated one from the Materials Project"}, "values": {"host_band_gap_eV": 0.77, "stable_charges": [0], "transition_levels": []}, "ground_state": {"method": "r²SCAN+rVV10", "program": "our DFT code", "energy_above_hull_meV_per_atom": 0, "magnetic_order": "none"}, "notes_on_the_results": {"notes": ["VASP then ran HSE06 on one of the defect's structures and on the perfect cell, with the atoms held. Those are the states that were stable in r²SCAN or might become so, and the hybrid hasn't tested any other charge. The valence-band top is the perfect cell's highest level, moved by r²SCAN's step from its k-point to the true top, and the gap of 0.8 eV is HSE06's by our DFT code. These values leave out spin–orbit coupling, which narrows the ground state's gap by 0.20 eV.", "The defect is neutral at every Fermi level, with no level found in the gap. No positive state was found to be stable in the gap. No negative state was found to be stable in the gap.", "Counting from the valence-band top, the study from r²SCAN+rVV10's energies, in the same gap, has no level in the gap.", "At a charge of 0, it has 4 Au at 3.07 to 3.10 Å and 8 Bi at 3.47 to 3.64 Å, where La had 4 Au at 3.16 Å and 8 Bi at 3.53 to 3.62 Å.", "The 4f electrons of Gd are held in the core, so any band edge, level or trapping that they would bring is left out. Much of the conduction-band bottom lies on La, whose 4f levels r²SCAN+rVV10 misplaces, so the defect's levels are less sure than usual."]}, "run_times": {"this_property": ["Our DFT code, r²SCAN single point, 2 runs (20 atoms): 20 s (3×3×3 k-mesh) and 44 s (5×5×5 k-mesh) on 4 vCPUs (AMD EPYC).", "Our DFT code, r²SCAN single point with band energies, 2 runs (20 atoms, 4×4×4 k-mesh): 18 s (bands at 20 k-points) and 32 s (bands at 28 k-points) on 16 vCPUs (AMD EPYC).", "Our DFT code, r²SCAN single point with band energies (20 atoms, 4×4×4 k-mesh, bands at 12 k-points): 56 s on 4 vCPUs (AMD EPYC).", "Our DFT code, HSE06 single point with band energies (20 atoms, 3×3×3 k-mesh, bands at 3 k-points): 4.8 min on 16 vCPUs (AMD EPYC).", "Our DFT code, r²SCAN single point with band energies (20 atoms, 32 k-points, bands at 4 k-points): 32 s on 4 vCPUs (AMD EPYC).", "Our DFT code, r²SCAN DFPT Γ-point phonons, permittivity and Born charges with their ground state (20 atoms, 5×5×5 k-mesh, further k-points of its own for the field's response): 5.3 min on 16 vCPUs (AMD EPYC).", "pydefect, finite-size charge corrections, 12 runs: 2 to 3 s each on 4 vCPUs (AMD EPYC), summing to 28 s.", "Its runs, timed or not, include those on the perfect crystal, and the semilocal search for the defect's structures."]}}